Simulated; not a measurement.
{"formula": "Ca6Sn2Ge", "space_group": "P-62m", "property": "refractive index and optical absorption", "method": {"name": "r²SCAN by independent particles, moved to HSE06's gap, without excitons, local fields, phonons or spin–orbit coupling", "program": "dft", "known_error": "In our tests on 54 crystals with direct gaps over 1.2 eV, it missed the refractive index measured below the gap by 3% on average, while Abbe numbers were about a quarter too high, and absorption near the edge was often only half the measured."}, "caution": "Some of these results are doubtful; see the notes after them.", "structure": {"cell": {"a": 8.243, "c": 4.709}, "sites": [["Ca", "3f", 0.2473, 0, 0], ["Ca", "3g", 0.5864, 0, 0.5], ["Sn", "2c", "1/3", "2/3", 0], ["Ge", "1b", 0, 0, 0.5]], "relaxed_in": "r²SCAN", "starting_structure": "a calculated one from the Alexandria database"}, "values": {"refractive_index_at_long_wavelengths": 4.43, "electronic_permittivity": 19.6, "refractive_index_at_589_nm": 4.23, "refractive_index_at_589_nm_by_polarisation": {"across c": 4.36, "along c": 4.09}, "birefringence_at_long_wavelengths": 1.467, "birefringence_at_589_nm": 0.27, "abbe_number": null, "onset_of_direct_absorption_at_1_per_μm_eV": 0.34, "onset_above_band_gap_eV": 0.15, "onset_of_direct_absorption_at_10_per_μm_eV": 1.46, "direct_absorption_at_589_nm_per_μm": 74, "efficiency_of_an_ideal_solar_cell_0.5_μm_thick_by_direct_absorption_percent": 1.2}, "ground_state": {"method": "r²SCAN", "program": "dft", "energy_above_hull_meV_per_atom": 34, "magnetic_order": "none"}, "notes_on_the_results": {"notes": ["Every transition is moved up by 0.19 eV, which makes the least direct gap 0.34 eV, as in HSE06. The band gap in HSE06 is 0.19 eV, and without phonons nothing is absorbed between the two.", "The transition across r²SCAN's least direct gap, at Γ, is allowed: its Kane energy 2|p|²/m is 2.95 eV, as a mean over polarisations (0.00 across c and 8.8 along c).", "Some polarisation reaches 1 per μm at 0.34 eV, and at 0.97 eV all of them do, a spread of 0.63 eV. By axis, it is first reached at 0.97 eV across c and 0.34 eV along c.", "Up to 7 eV, the mean ε₂, smoothed, has peaks of 9.3 at 0.5 eV and 27 at 2.1 eV.", "Light of 589 nm lies above the direct gap, so the index there is the real part of a complex one, which we haven't tested and which can change fast with the wavelength. The mean index doesn't rise from 656 nm to 486, where it is 4.77 and 2.85, so it has no Abbe number.", "Sunlight (AM1.5G) offers 69.0 mA/cm² above the band gap of 0.19 eV, of which a film 500 nm thick on a mirror, with no reflection at its front, absorbs 67.7 by direct transitions. With only the radiative loss of a perfect absorber with that gap, a film's efficiency would be 1.2%. That is as uncertain as the absorption near the edge.", "The shift exceeds the gap that it corrects, so the strength of the absorption near the edge is uncertain.", "Spin–orbit coupling may invert these bands, which would make this spectrum's edge false.", "The onsets share the error of HSE06's gap. In our tests on 27 semiconductors to which it gave under 1 eV, HSE06 missed the measured gap by 0.2 eV on average.", "The remaining notes are on the crystal's structure and ground state.", "In r²SCAN, a gap as narrow as this crystal's is often half the real one, or less."]}, "run_times": {"this_property": ["HSE06 single point with band energies, 3 runs (9 atoms, 96 k-points): from 41 s (bands at 2 k-points) to 55 s (bands at 3 k-points) on 16 vCPUs (AMD EPYC), summing to 2.3 min.", "r²SCAN single point with independent-particle optics, 2 runs (9 atoms, 243 k-points): 36 s (1 k-point for the optics, 43 empty bands) and 16 min (79 empty bands) on 4 vCPUs (AMD EPYC).", "Together these used 1.7 vCPU-hours."]}}